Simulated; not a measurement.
{"formula": "Cs2BaPbSb2", "space_group": "Pmc2_1", "property": "refractive index and optical absorption", "method": {"name": "r²SCAN+rVV10 by independent particles, moved to HSE06's gap, without excitons, local fields, phonons or spin–orbit coupling", "program": "dft", "known_error": "In our tests on 54 crystals with direct gaps over 1.2 eV, it missed the refractive index measured below the gap by 3% on average, while Abbe numbers were about a quarter too high, and absorption near the edge was often only half the measured."}, "notes": ["If p, d or f levels of Pb and Sb form a band edge, spin–orbit coupling mixes them, which can brighten a weak or forbidden transition, though not one that parity forbids, and can shrink the spread between polarisations.", "The onsets share the error of HSE06's gap. In our tests on 56 compounds of Tl, Pb or Bi, HSE06 without spin–orbit coupling missed the measured gap by 0.5 eV on average, and was usually too wide.", "Coordinates of k are in the reciprocal axes of the conventional cell.", "The remaining notes are on the crystal's structure and ground state.", "The ground state's two gaps alone don't show whether spin–orbit coupling has inverted the bands.", "Without spin–orbit coupling, the gap in r²SCAN+rVV10 of a compound of Pb, Bi or Po can be far wider than the real one, as it is in PbTe and Bi₂Te₃.", "With spin–orbit coupling a gap in r²SCAN+rVV10 is usually too narrow, unless the bands are inverted, so it needn't be nearer the real one than the gap without."], "caution": "Some of these results are doubtful; see the notes after them.", "structure": {"cell": {"a": 4.885, "b": 10.497, "c": 9.902}, "sites": [["Cs", "2a", 0, 0.1895, 0], ["Cs", "2b", 0.5, 0.0853, 0.3119], ["Ba", "2a", 0, 0.4455, 0.4246], ["Pb", "2b", 0.5, 0.2965, 0.7296], ["Sb", "2a", 0, 0.1625, 0.5957], ["Sb", "2b", 0.5, 0.4318, 0.1488]], "relaxed_in": "r²SCAN+rVV10", "starting_structure": "a calculated one from the Alexandria database"}, "values": {"refractive_index_at_long_wavelengths": 3.16, "electronic_permittivity": 9.96, "refractive_index_at_589_nm": 3.85, "refractive_index_at_589_nm_by_polarisation": {"along a": 3.96, "along b": 3.94, "along c": 3.66}, "birefringence_at_long_wavelengths": 0.352, "birefringence_at_589_nm": 0.296, "abbe_number": null, "onset_of_direct_absorption_at_1_per_μm_eV": 0.88, "onset_above_band_gap_eV": 0.2, "onset_of_direct_absorption_at_10_per_μm_eV": 1.84, "direct_absorption_at_589_nm_per_μm": 21, "efficiency_of_an_ideal_solar_cell_0.5_μm_thick_by_direct_absorption_percent": 18.4}, "ground_state": {"method": "r²SCAN+rVV10", "program": "dft", "energy_above_hull_meV_per_atom": 0, "magnetic_order": "none"}, "notes_on_the_results": {"notes": ["Every transition is moved up by 0.23 eV, which makes the least direct gap 0.81 eV, as in HSE06. The band gap in HSE06 is 0.68 eV, and without phonons nothing is absorbed between the two.", "The transition across r²SCAN+rVV10's least direct gap, at a point near k = (0, 0.27, 0), is weak: its Kane energy 2|p|²/m is 0.13 eV, as a mean over polarisations (0.40 along a, 0.00 along b and 0.00 along c). The first transition at that point whose mean Kane energy is 1 eV or more lies 1.02 eV higher.", "Some polarisation reaches 1 per μm at 0.82 eV, and at 1.09 eV all of them do, a spread of 0.27 eV. By axis, it is first reached at 0.82 eV along a, 1.00 eV along b and 1.09 eV along c.", "Up to 8 eV, the mean ε₂, smoothed by 0.1 eV, has peaks of 13 at 2.6 eV and 12 at 4.0 eV.", "Light of 589 nm lies above the direct gap, so the index there is the real part of a complex one, which we haven't tested and which can change fast with the wavelength. The mean index doesn't rise from 656 nm to 486, where it is 3.96 and 3.57, so it has no Abbe number.", "Sunlight (AM1.5G) offers 61.1 mA/cm² above the band gap of 0.68 eV, of which a film 500 nm thick on a mirror, with no reflection at its front, absorbs 49.7 by direct transitions. With only the radiative loss of a perfect absorber with that gap, a film's efficiency would be 18.4%.", "Spin–orbit coupling, which is left out, narrows the least direct gap by 0.23 eV, and may move the onsets by as much. A solar cell's efficiency could be far from this one.", "Spin–orbit coupling may invert these bands, which would make this spectrum's edge false."]}, "run_times": {"this_property": ["HSE06 single point with band energies (12 atoms, 32 k-points, bands at 3 k-points): 38 s on 32 vCPUs (Intel Xeon).", "r²SCAN+rVV10 single point with independent-particle optics (12 atoms, 72 k-points, 36-point k-mesh for the optics, 166 bands, k·p interpolation between the k-points): 3.2 min on 4 vCPUs (Intel Xeon).", "r²SCAN+rVV10 single point with independent-particle optics (12 atoms, 72 k-points, 1 k-point for the optics, 32 empty bands): 2.9 min on 4 vCPUs (Intel Xeon).", "Together these used 45 vCPU-minutes."]}}